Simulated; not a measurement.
{"formula": "Ca3TeO6", "space_group": "R-3", "property": "spin–orbit splittings at the band edges", "method": {"name": "r²SCAN with spin–orbit coupling", "program": "dft", "known_error": "In our tests on 11 semiconductors with no atom heavier than tellurium, r²SCAN's split-off energies were typically 5% under the measured ones (in Carrier and Wei, arXiv:cond-mat/0403409), while its gaps are usually too narrow, and its spin splittings have had only one test against measurement (Sakano et al., arXiv:1205.3005)."}, "notes": ["The bands, and so the gap, were made self-consistent with spin–orbit coupling, with no atom moved.", "The crystal has an inversion, which with time reversal keeps every level twofold, so no band's spins are split.", "Coordinates of k are in the reciprocal axes of the conventional cell.", "The remaining notes are on the crystal's structure and ground state.", "The gap in r²SCAN is typically 20 to 30% too narrow, by our tests."], "caution": "The crystal's structure or ground state is in some doubt; see the notes after the results.", "structure": {"cell": {"a": 5.771, "c": 13.804}, "sites": [["Ca", "3a", 0, 0, 0], ["Ca", "6c", 0, 0, 0.2691], ["Te", "3b", 0, 0, 0.5], ["O", "18f", 0.0421, 0.2887, 0.5821]], "relaxed_in": "r²SCAN", "starting_structure": "a calculated one from the Alexandria database"}, "values": {"r²SCAN_gap_without_the_coupling_eV": 4.35, "r²SCAN_gap_with_the_coupling_eV": 4.36, "valence_top_at": "zone-boundary point k = (0.5, 0, 0.5)", "conduction_bottom_at": "Γ", "valence_spin_splitting_meV": 0, "valence_spin_splitting_coefficient_α_eV_Å": 0, "conduction_spin_splitting_meV": 0, "conduction_spin_splitting_coefficient_α_eV_Å": 0}, "ground_state": {"method": "r²SCAN", "program": "dft", "energy_above_hull_meV_per_atom": 30, "magnetic_order": "none"}, "notes_on_the_results": {"notes": ["Without the coupling, neither edge is a threefold level that lies clear of the other bands, so no split-off energy is given.", "The remaining notes are on the crystal's structure and ground state.", "The crystal lies 30 meV per atom above another structure of this formula, one built by analogy with a form of Mg₃TeO₆, in space group R-3 too but with its atoms arranged differently.", "Another structure of this formula, one from the Materials Project in space group P2_1/c, lies 28 meV per atom below the crystal."]}, "run_times": {"this_property": ["r²SCAN+SOC single point with band energies (10 atoms, 4×4×4 k-mesh, with a search for the band edges over many further k-points): 9 s on 16 vCPUs (AMD EPYC)."]}}